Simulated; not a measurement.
{"formula": "Fr2WF7", "space_group": "C2/c", "property": "refractive index and optical absorption", "method": {"name": "r²SCAN+U by independent particles, moved to HSE06's gap, without excitons, local fields, phonons or spin–orbit coupling", "program": "dft", "known_error": "We have no test on magnets, and in our tests on 54 other crystals with direct gaps over 1.2 eV, it missed the refractive index measured below the gap by 3% on average."}, "notes": ["In a magnet one shift for all transitions is crude, and those within an ion's own shell, which colour many such crystals, are missing. If p, d or f levels of W form a band edge, spin–orbit coupling mixes them, which can brighten a weak or forbidden transition, though not one that parity forbids, and can shrink the spread between polarisations.", "Spin–orbit coupling, which is left out, may change the gap and this spectrum.", "The onsets share the error of HSE06's gap. In our one test on a magnet of a 4d or 5d metal HSE06's gap was about 2 eV wider than the measured one, and in 44 magnetic insulators of 3d metals it missed by 0.7 eV on average.", "Coordinates of k are in the reciprocal axes of the conventional cell.", "The remaining notes are on the crystal's structure and ground state.", "Nearly all the compounds of Fr from which the hull is built are copies of like elements' compounds, so a missing competing phase is likelier than usual.", "The gap in r²SCAN+U may be too narrow, but a U on Mo or W can also open a gap in a crystal that is really a metal.", "The magnetic orders were compared without spin–orbit coupling, which is strong on W, and can change which is lowest.", "r²SCAN+U can choose the wrong magnetic order, or give one to a crystal that really has none.", "A U can give moments to a compound with one d electron that really has none, as it does the metal SrVO₃, and VO₂, whose ions really pair."], "caution": "Some of these results are doubtful; see the notes after them.", "values": {"refractive_index_at_long_wavelengths": 1.62, "electronic_permittivity": 2.61, "refractive_index_at_589_nm": 1.64, "refractive_index_at_589_nm_by_polarisation": {"at 17° from a": 1.62, "along b": 1.64, "at 30° from c": 1.65}, "birefringence_at_long_wavelengths": 0.03, "birefringence_at_589_nm": 0.031, "abbe_number": null, "onset_of_direct_absorption_at_1_per_μm_eV": 5.61, "onset_above_band_gap_eV": 3.44, "onset_of_direct_absorption_at_10_per_μm_eV": 6.23, "direct_absorption_at_589_nm_per_μm": 0, "efficiency_of_an_ideal_solar_cell_0.5_μm_thick_by_direct_absorption_percent": 0.6}, "structure": {"cell": {"a": 15.424, "b": 6.728, "c": 11.24, "beta": 137.63}, "sites": [["Fr", "8f", 0.1646, 0.2027, 0.2487], ["W", "4e", 0, 0.7232, 0.25], ["F", "4e", 0, 0.4251, 0.25], ["F", "8f", 0.0827, 0.0377, 0.9057], ["F", "8f", 0.085, 0.2853, 0.6817], ["F", "8f", 0.1581, 0.3617, 0.9819]], "relaxed_in": "r²SCAN+U (U = 3 eV on W)", "starting_structure": "a guess, made by putting other elements into another crystal's structure, with its cell estimated from like compounds, by learned potentials and a fit to DFT's volumes"}, "ground_state": {"method": "r²SCAN+U", "program": "dft", "energy_above_hull_meV_per_atom": 0, "magnetic_order": "ferromagnetic", "kind_of_order_is_decided_in_this_method": false}, "notes_on_the_results": {"notes": ["Every transition is moved down by 0.01 eV, which makes the least direct gap 2.18 eV, as in HSE06. That is also its band gap, to within 0.02 eV.", "The transition across r²SCAN+U's least direct gap, at the zone-boundary point k = (1, 0, −1), is forbidden or nearly so: its Kane energy 2|p|²/m is under 0.01 eV. No transition at that point up to 3.0 eV higher has a mean Kane energy of 1 eV.", "Direct absorption that is under 1 per μm, but can still matter in a thick piece, begins at the least direct gap of 2.18 eV.", "Some polarisation reaches 1 per μm at 5.19 eV, but from 5.44 to 5.60 eV none does, and only at 5.63 eV do they all. The first polarisation lies at 66° from c and the last along b, 90° apart. In between, the strongest absorption falls back to 0.17 per μm, at 5.52 eV.", "Up to 9 eV, the mean ε₂, smoothed by 0.1 eV, has peaks of 1.1 at 6.4 eV, 1.2 at 6.9 eV and 0.89 at 7.9 eV.", "The mean index rises by 0.0098 from 656 to 486 nm, for an Abbe number of 64.7, which doesn't count, since the crystal absorbs at or near those wavelengths.", "Sunlight (AM1.5G) offers 11.1 mA/cm² above the band gap of 2.17 eV, of which a film 500 nm thick on a mirror, with no reflection at its front, absorbs 0.4. With only the radiative loss of a perfect absorber with that gap, a film's efficiency would be 0.6%.", "A weaker band lies below the main absorption, and the onset at 1 per μm may be either's.", "The remaining notes are on the crystal's structure and ground state.", "The magnetic order is undecided, since the lowest states are too close to rank with confidence."]}, "run_times": {"this_property": ["HSE06 single point with band energies, 2 runs (20 atoms, 16 k-points, bands at 5 k-points, spin-polarised): 34 to 47 s each on 32 vCPUs (Intel Xeon).", "PBEsol+U single point, 2 runs (20 atoms, 12 k-points, spin-polarised): 24 to 50 s each on 4 vCPUs (Intel Xeon).", "PBEsol+U search for the lowest filling of the orbitals (20 atoms, 12 k-points, spin-polarised, light settings): 4.4 min on 4 vCPUs (Intel Xeon).", "r²SCAN+U single point with independent-particle optics, 2 runs (20 atoms, 96 k-points, spin-polarised): 79 s (1 k-point for the optics, 42 empty bands) and 12 min (86 empty bands, k·p interpolation between the k-points) on 16 vCPUs.", "Together these used 4.6 vCPU-hours."]}}